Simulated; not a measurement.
{"formula": "ScPtGaGe", "space_group": "Cmc2_1", "property": "Bader charges", "method": {"name": "r²SCAN, with Bader's analysis of the density", "program": "our DFT code", "known_error": "In our tests on over 100 crystals, our DFT code's and VASP's mean charges of an element differed by 0.01 e in the median, and by about 0.3 e at most, in perchlorates, where our DFT code's match a calculation with all the electrons."}, "notes": ["A Bader charge is not an oxidation state: in a salt it's usually smaller, and in an alloy it also counts how the atoms share the space.", "Our own script averages the atoms' charges, and gives any maximum of the density on a bond between two like atoms of a non-metal or metalloid to those atoms.", "Electrons between the atoms, as in an electride, count as an atom's unless the density has a maximum there.", "The values leave out spin–orbit coupling."], "structure": {"cell": {"a": 4.222, "b": 9.851, "c": 6.506}, "sites": [["Sc", "4a", 0, 0.0832, 0], ["Pt", "4a", 0, 0.2025, 0.4995], ["Ga", "4a", 0, 0.3746, 0.2037], ["Ge", "4a", 0, 0.3739, 0.7945]], "relaxed_in": "r²SCAN", "starting_structure": "a calculated one from the Open Quantum Materials Database"}, "values": {"mean_charges_e": {"Sc": 1.59, "Pt": -1.51, "Ga": 0.16, "Ge": -0.23}, "mean_basin_volumes_Å3": {"Sc": 11.4, "Pt": 23.2, "Ga": 15.2, "Ge": 17.9}}, "ground_state": {"method": "r²SCAN", "program": "our DFT code", "energy_above_hull_meV_per_atom": 67, "magnetic_order": "none"}, "run_times": {"this_property": ["Our DFT code, r²SCAN single point with Bader charges (8 atoms, 648 k-points): 54 s on 4 vCPUs (Intel Xeon)."]}}